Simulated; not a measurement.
{"formula": "Sc4RuAg", "space_group": "P4/mmm", "property": "Bader charges", "method": {"name": "r²SCAN, with Bader's analysis of the density", "program": "our DFT code", "known_error": "In our tests on over 100 crystals, our DFT code's and VASP's mean charges of an element differed by 0.01 e in the median, and by about 0.3 e at most, in perchlorates, where our DFT code's match a calculation with all the electrons."}, "notes": ["Sites are numbered by element in the order of the structure's list, and are given only where an element's atoms differ by 0.05 e or more.", "A Bader charge is not an oxidation state: in a salt it's usually smaller, and in an alloy it also counts how the atoms share the space.", "Our own script averages the atoms' charges, and gives any maximum of the density on a bond between two like atoms of a non-metal or metalloid to those atoms.", "Electrons between the atoms, as in an electride, count as an atom's unless the density has a maximum there."], "caution": "The crystal's structure or ground state is in some doubt; see the notes after the results.", "structure": {"cell": {"a": 3.273, "c": 11.492}, "sites": [["Sc", "2g", 0, 0, 0.339], ["Sc", "2h", 0.5, 0.5, 0.131], ["Ru", "1a", 0, 0, 0], ["Ag", "1d", 0.5, 0.5, 0.5]], "relaxed_in": "r²SCAN", "starting_structure": "a calculated one from the Alexandria database"}, "values": {"mean_charges_e": {"Sc": 0.97, "Ru": -2.28, "Ag": -1.61}, "charges_of_unlike_sites_e": {"Sc1": 0.71, "Sc2": 1.23}, "mean_basin_volumes_Å3": {"Sc": 16.3, "Ru": 29.2, "Ag": 28.9}}, "ground_state": {"method": "r²SCAN", "program": "our DFT code", "energy_above_hull_meV_per_atom": 79, "magnetic_order": "antiferromagnetic", "kind_of_order_is_decided_in_this_method": false}, "notes_on_the_results": {"notes": ["The remaining notes are on the crystal's structure and ground state.", "The magnetic order is undecided, since a last start reached a state below the one that is given, and no other orders were tried there. DFT often gives a metal weak moments that the real one lacks, so this one's may not be real.", "Against the structure on which the magnetic orders were first compared, the lowest one's relaxation strains the crystal by up to 3.2% and shifts atoms by up to 0.06 Å.", "Relaxed from the opposed order's symmetrised structure and larger moments, the crystal reaches a state with parallel spins that lies 17.1 meV per magnetic atom below the state that is given. That shifts atoms by up to 0.03 Å, and the gain includes any tilts or other moves that come with it."]}, "run_times": {"this_property": ["Our DFT code, r²SCAN single point with Bader charges (6 atoms, 726 k-points, spin-polarised): 69 s on 4 vCPUs (AMD EPYC)."]}}